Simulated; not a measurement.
{"formula": "CdV2O6", "space_group": "C2/m", "property": "point defect", "of": {"defect": "interstitial O"}, "method": {"name": "HSE06 supercell at one k-point, with the atoms held where r²SCAN left them after a search in PBEsol, and corrected for its size", "program": "VASP 6.6.1, with our DFT code for the band gap and the permittivities, and pydefect 0.10.1 for the correction"}, "notes": ["Charges from +4 to −2 were calculated, in a supercell of 72 atoms whose images lie 9.9 Å apart. There, at one mean-value k-point, away from Γ, VASP relaxed 24 defect structures with PBEsol, and then, with r²SCAN, the best at each charge that the defect held. A relaxation stops, often at its first step in the second functional, once it is predicted to gain under 4 meV more in the first or 8 meV in the second, and that gain is counted. One that runs out of steps may have up to 50 meV left. The size correction (after Kumagai and Oba) uses a static permittivity of 9 to 27 by axis.", "Each charge's spin was chosen at a k-point that splits degenerate levels, and in PBEsol unless another came close there, so a higher one may be the true one. Only its likeliest places were calculated, so a lower one may have been missed. Only the nearest neighbours are listed, so longer bonds may be left out.", "In such a compound of V, HSE06's gap may be too wide as well as too narrow, and the levels' depths err with it.", "The remaining notes are on the crystal's structure and ground state.", "In our tests on thirteen oxides of pentavalent V, the gap in r²SCAN was from 13% narrower than the measured one to 30% wider, and more often wider."], "caution": "Some of these results are doubtful; see the notes after them.", "structure": {"cell": {"a": 9.403, "b": 3.538, "c": 6.979, "beta": 112.48}, "sites": [["Cd", "2a", 0, 0, 0], ["V", "4i", 0.1863, 0, 0.6398], ["O", "4i", 0.0298, 0, 0.6976], ["O", "4i", 0.3051, 0, 0.4361], ["O", "4i", 0.3338, 0, 0.8706]], "relaxed_in": "r²SCAN", "starting_structure": "a measured one from the Crystallography Open Database"}, "values": {"host_band_gap_eV": 3.69, "stable_charges": null, "transition_levels": [{"charges": "+3/+1", "above_valence_band_eV": null, "below_conduction_band_eV": null}, {"charges": "+1/0", "above_valence_band_eV": 1.36, "below_conduction_band_eV": 2.33}, {"charges": "0/-2", "above_valence_band_eV": 2.97, "below_conduction_band_eV": 0.71}]}, "ground_state": {"method": "r²SCAN", "program": "our DFT code", "energy_above_hull_meV_per_atom": 0, "magnetic_order": "none"}, "notes_on_the_results": {"notes": ["VASP then ran HSE06 on eight of the defect's structures and on the perfect cell, with the atoms held. Those are the states that were stable in r²SCAN or might become so, and the hybrid hasn't tested any other charge. The valence-band top is the perfect cell's highest level, moved by r²SCAN's step from its k-point to the true top, and the gap of 3.7 eV is HSE06's by our DFT code.", "The study in r²SCAN has these doubts. The closed shell at a charge of +2 came out unstable beside a stable open one, from whose structure it wasn't started. So a lower form or spin of it may have been missed, and its energy and levels aren't settled. The hybrid ran only on its structures, so a level beside a charge of +2 isn't settled here either.", "As the Fermi level rises through the gap, the defect's charge seems to go from +3 to +1, then 0, then −2. (+3/+1) isn't settled, and came out 1.03 eV above the valence-band top and 2.65 eV below the conduction-band bottom. It takes more than one electron at once (negative U), and there the charge +2 lies 0.24 eV higher. (+1/0) lies 1.36 eV above the valence-band top and 2.33 eV below the conduction-band bottom. (0/−2) lies 2.97 eV above the valence-band top and 0.71 eV below the conduction-band bottom. It takes more than one electron at once (negative U), and there the charge −1 lies 0.99 eV higher.", "Counting from the valence-band top, the study from r²SCAN's energies, in the same gap, has (+4/+3) at 0.10 eV; (+3/+1) at 0.87 eV; (+1/0) at 1.29 eV; (0/−2) at 2.73 eV. Not all of that study's levels are settled.", "At a charge of −2, it has 2 V at 1.91 Å, 3 O at 2.19 to 2.29 Å and 1 Cd at 2.25 Å. At a charge of 0, it has 1 O at 1.47 Å. At a charge of +1, with one unpaired electron and 85% of the atoms' spin on two O, it has 1 O at 1.33 Å. At a charge of +3, with one unpaired electron and 91% of the atoms' spin on three O, it has 2 O at 1.34 to 1.39 Å, and one O atom has moved 0.9 Å towards it.", "At a charge of +3, HSE06 leaves a force of 1.8 eV/Å, net of any in the perfect cell, on an atom, so that state might gain up to some tenths of an eV by relaxing.", "Another form of this crystal is 1 meV per atom lower, so this one may be unstable to a distortion that this supercell can't hold."], "on_the_method": {"known_error": "This sort of defect wasn't checked systematically, but donors' levels deeper than 0.1 eV were 0.3 eV from measured ones on average, and anion vacancies' 0.5 eV."}}, "run_times": {"this_property": ["Our DFT code, r²SCAN single point (9 atoms, 100 k-points): 6 s on 4 vCPUs (Intel Xeon 6975P-C).", "Our DFT code, HSE06 single point with band energies (9 atoms, 100 k-points, bands at 6 k-points): 36 s on 16 vCPUs (AMD EPYC).", "Our DFT code, r²SCAN single point with band energies (9 atoms, 225 k-points, bands at 4 k-points): 15 s on 4 vCPUs (Intel Xeon Platinum 8259CL).", "Our DFT code, r²SCAN DFPT Γ-point phonons, permittivity and Born charges with their ground state (9 atoms, 144 k-points, further k-points of its own for the field's response): 14 s on 16 vCPUs (AMD EPYC).", "pydefect, finite-size charge corrections, 41 runs: 2 to 5 s each on 4 vCPUs, summing to 1.9 min.", "Its runs, timed or not, include those on the perfect crystal, and the semilocal search for the defect's structures."]}}